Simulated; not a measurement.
{"film": "amorphous In–Ga oxide (In:Ga = 3:1)", "defect": "one added H", "method": "Plane-wave PAW DFT in VASP 6.6.1, with the potentials In_d, Ga_d_GW, Zn, O and H, at 450 eV, in a periodic amorphous cell of about 72 metal atoms, made self-consistent at the one k-point (¼, ¼, ¼). Each run begins with a rough one in PBEsol, which in a charged cell gives a BRMIX warning, as it starts from neutral atoms. Every run is a single point at a structure that r²SCAN relaxed in our DFT code, in a cell that a learned potential had quenched. A defect's structure is a minimum from a search about one site. It needn't be the lowest there, nor its charge the stable one. The cell has one defect for about 100 O, and a uniform background cancels any charge. Its O are matched to the perfect film's by the least movement, which also names any vacant site, and a distance from the defect is from the nearest of that site and its H. r²SCAN and LAK are meta-GGAs, and HSE06 is a screened hybrid. A quadrupole coupling, as NMR sees it, is C_Q = eQV_zz/h, where V_zz is the largest principal value in size of the electric field gradient at the nucleus, with the atoms at rest and no spin. η is that tensor's asymmetry, from 0 to 1, and near 1 the sign of C_Q means little. Q is 2.85783 for ²H, −25.58 for ¹⁷O, 772 for ¹¹⁵In, 107 for ⁷¹Ga and 122 for ⁶⁷Zn, in mb (Pyykkö, Mol. Phys. 116, 1328, 2018), the last good to 8%. The cores are frozen, so their polarisation is left out. The atoms described are any H, any hydroxyl's O, the nearest metal to any H on metal and, where electrons are trapped, the nearby metal or pair of metals whose spheres gain most s electrons in r²SCAN. Beside an H, those must also match the metals that hold the electrons in our DFT code. If that leaves no O or no metal, the most changed one is added, which is that within 4 Å whose 1s level the defect moves most, up or down. In, Ga and Zn count as bonded to O within 2.65, 2.35 and 2.5 Å, and to H within 2.45, 2.2 and 2.25, and H to O within 1.3.", "film's_making": "The film is modelled by 8 cubic, periodic and stoichiometric cells of 180 atoms, with no surface and no hydrogen of their own. A learned potential cooled each from a melt, at 10 K/ps from 1,900 to 700 K, at no pressure. r²SCAN relaxed the cells to zero pressure, though a cube keeps a shear stress of about 1 GPa, and aged them: it put a vacancy (neutral, and +2) or a proton at each O, or a hydride beside each metal atom, relaxed, undid that and relaxed again, and kept any form that was over 0.04 eV lower with no O–O or metal–metal bond. A wider search can still find lower ones. A sputtered or ALD film isn't made so, and its structure may differ.", "known_errors": "Against PySCF's r²SCAN with all electrons in 11 small molecules, the gradients at In, Ga and Zn were on average 10 to 12% too small with the usual potentials, and 2 to 4% with semicore ones, which free the next s and p shells. With either they were about 4% too small at O, and 3% too large at H. In four cells of amorphous InGaZnO₄, semicore potentials raised In's by 10%, Ga's by 9% and Zn's by 4%. No value here is corrected for that. In five defects' cells with the usual potentials, a cutoff of 600 eV or four k-points moved an element's in r²SCAN by under 1% on average. No larger cell was tried, and no second code has repeated a film.", "lab_check": "Against seven measured couplings of Zn, Ga and O in crystalline oxides and hydroxides, r²SCAN's median miss was 20%, which misses our bar of 15%, LAK's 20% and HSE06's 18%. r²SCAN's were 20 to 26% too small at three Ga, 43% at the one Zn, and up to 17% too large at three O. With semicore potentials, which we tried afterwards, its median miss was 18%. We found none at In or H, or in a film.", "series": "Quadrupole couplings: added H atoms in amorphous In–Ga oxide (In:Ga = 3:1)", "cell": {"name": "cell 7, site 99", "atoms_with_no_defect": "In54 Ga18 O108", "side_Å": 13.26, "film's_density_g/cm³": 6.51}, "charge": "−1", "hydrogen_is": "H on metal", "atoms_within_4_Å_of_the_defect_or_described_below,_by_their_numbers_in_this_cell,_xyz_in_Å": "H 180: 0.00 0.00 0.00; In 2: -0.68 -1.67 -0.49; In 42: -0.03 0.52 1.96; O 101: -0.31 -1.82 1.63; O 158: 0.71 -1.28 -2.05; O 82: 0.51 2.30 0.90; O 146: -0.58 1.89 -1.67; Ga 55: 2.28 -0.84 -1.11; O 177: 2.61 0.87 -0.57; O 174: -2.69 -0.79 -0.39; O 99: -1.94 1.26 1.76; O 109: 1.82 -0.27 2.46; O 113: 2.19 -2.15 0.19; In 32: 1.42 2.53 -1.29; In 38: -0.06 0.40 -3.21; In 12: -1.68 2.78 0.36; Ga 69: 1.76 -2.05 2.04; In 34: -3.09 0.61 -1.88; O 150: -1.92 -0.58 -3.14; In 36: -3.62 0.18 1.29; O 91: -1.80 -3.38 -0.80", "about_this_form": ["This form came from a search for H on metal, which usually isn't the lowest at this charge: in r²SCAN a hydroxyl beside a metal–metal bond is often lower.", "The film doesn't go back once this defect is undone, so its changes include a lasting rearrangement."], "nuclei": [{"nucleus": "²H of atom 180", "is": "an H on metal", "neighbours_(and_how_many_O_each_metal_has)": "In at 1.87 Å (4 O), In at 2.03 Å (5 O); nearest O at 2.46 and 2.52 Å", "C_Q_MHz": {"r²SCAN": 0.039, "LAK": 0.041, "HSE06": 0.041}, "η": {"r²SCAN": 0.52, "LAK": 0.53, "HSE06": 0.51}}, {"nucleus": "¹⁷O of atom 101", "is": "the most changed O within 4 Å", "neighbours_(and_how_many_O_each_metal_has)": "Ga at 1.87 Å (4 O), Ga at 2.12 Å (5 O), In at 2.16 Å (4 O), In at 2.38 Å (5 O)", "from_the_defect_Å": 2.46, "in_the_perfect_film": "Ga at 1.93 Å (4 O), In at 2.14 Å (4 O), Ga at 2.22 Å (5 O), In at 2.24 Å (5 O)", "moved_from_there_Å": 0.37, "in_the_perfect_film_in_r²SCAN": {"C_Q_MHz": 1.96, "η": 0.15}, "C_Q_MHz": {"r²SCAN": 2.62, "LAK": 2.5, "HSE06": 2.71}, "η": {"r²SCAN": 0.91, "LAK": 0.91, "HSE06": 0.89}}, {"nucleus": "¹¹⁵In of atom 2", "is": "the nearest metal to an H on metal", "neighbours": "O at 2.06, 2.13, 2.16 and 2.19 Å; H at 1.87 Å; nearest metal Ga at 3.14 Å", "from_the_defect_Å": 1.87, "in_the_perfect_film": "O at 2.00, 2.01, 2.14 and 2.22 Å; nearest metal In at 3.21 Å", "moved_from_there_Å": 0.26, "in_the_perfect_film_in_r²SCAN": {"C_Q_MHz": -417, "η": 0.75}, "C_Q_MHz": {"r²SCAN": 317, "LAK": 314, "HSE06": 332}, "η": {"r²SCAN": 0.96, "LAK": 0.98, "HSE06": 0.98}}], "other_atoms_within_4_Å": {"columns": "the atom (and its neighbours), its distance from the defect in Å, C_Q in MHz in the perfect film in r²SCAN, the same here in r²SCAN, LAK and HSE06, and η here in r²SCAN", "rows": ["In 42 (5 O and 1 H, was 5 O) 2.03 -267 -253 -251 -266 0.71", "O 158 (In3Ga, was In2Ga) 2.52 5.04 -1.47 -1.46 -1.44 0.87", "O 82 (In4) 2.52 2.86 2.63 2.47 2.76 0.25", "O 146 (In4) 2.59 2.33 2.59 2.51 2.66 0.50", "Ga 55 (4 O) 2.67 -10.3 18.7 18.7 19.0 0.48", "O 177 (In2Ga) 2.81 5.57 5.91 5.61 6.09 0.51", "O 174 (In4) 2.83 0.99 -0.93 -0.85 -0.99 0.65", "O 99 (In3) 2.91 4.47 4.59 4.21 4.82 0.26", "O 109 (In2Ga) 3.07 5.64 5.86 5.39 6.13 0.56", "O 113 (InGa2) 3.08 -4.16 -4.49 -4.32 -4.58 0.90", "In 32 (7 O) 3.17 149 159 158 167 0.69", "In 38 (6 O) 3.24 -79 -93 -93 -101 0.85", "In 12 (6 O) 3.27 -244 -281 -278 -298 0.94", "Ga 69 (5 O) 3.39 16.0 -17.1 -17.2 -17.5 0.51", "In 34 (5 O) 3.67 265 -277 -277 -293 0.94", "O 150 (In3) 3.72 3.65 4.32 3.94 4.60 0.70", "In 36 (5 O) 3.85 -160 -167 -165 -177 0.96", "O 91 (In3) 3.91 4.18 3.90 3.57 4.15 0.58"]}, "run_times": ["r²SCAN ground state, with core levels and field gradients, in VASP, 2 runs (180 to 181 atoms): 496 to 654 s each on 16 vCPUs (Intel Xeon).", "LAK ground state, with core levels and field gradients, in VASP (181 atoms): 952 s on 16 vCPUs (Intel Xeon).", "HSE06 ground state, with core levels and field gradients, in VASP (181 atoms): 3,018 s on 16 vCPUs (AMD EPYC)."]}